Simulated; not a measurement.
{"formula": "NbMo2Ge6", "space_group": "C222", "property": "plasma frequency and Fermi velocity", "method": {"name": "r²SCAN", "program": "The DFT code and BoltzTraP2 26.3.1", "known_error": "In our tests on 28 metals, its plasma frequencies missed the measured ones by 13% in the median and were mostly too high, most of all in the magnets Fe and FeSn, at 1.7 and 2.6 times the measured."}, "notes": ["BoltzTraP2 interpolated the bands from 248 irreducible k-points. The sums over the Fermi surface are at 300 K, without spin–orbit coupling. The plasma frequency is Drude's, unscreened. All electrons are taken to have one mean free path λ, which isn't calculated. Correlations that make electrons heavier are left out."], "values": {"plasma_frequency_eV": 2.52, "rms_fermi_velocity_1e5_m_per_s": 3.06, "resistivity_times_mean_free_path_1e-16_ohm_m2": 26.2, "lowest_plasma_frequency_eV": 2.4, "highest_plasma_frequency_eV": 2.62, "resistivity_times_mean_free_path_along_best_axis_1e-16_ohm_m2": 25.6, "resistivity_times_mean_free_path_along_worst_axis_1e-16_ohm_m2": 26.8}, "structure": {"cell": {"a": 4.896, "b": 8.422, "c": 6.728}, "sites": [["Nb", "2a", 0, 0, 0], ["Mo", "4k", 0.25, 0.25, 0.6655], ["Ge", "4g", 0, 0.3343, 0], ["Ge", "8l", 0.2473, 0.4166, 0.3352]], "relaxed_in": "r²SCAN", "starting_structure": "a calculated one from the Alexandria database"}, "ground_state": {"method": "r²SCAN", "program": "dft", "energy_above_hull_meV_per_atom": 70, "magnetic_order": "none"}, "notes_on_the_results": {"notes": ["The plasma frequency is 2.62 eV along a, 2.54 along b and 2.40 along c, with a root mean square of 2.52. On their own k-mesh, these sums have 0.40 states per eV and atom at the Fermi level.", "The resistivity times λ is 25.6 × 10⁻¹⁶ Ω m² along b, 26.3 along a and 26.8 along c, with a harmonic mean of 26.2."]}, "run_times": {"this_property": ["r²SCAN single point with band energies (9 atoms, 320 k-points, bands at 111 k-points): 30 s on 4 vCPUs (AMD EPYC).", "r²SCAN single point with band energies, 2 runs (9 atoms, 320 k-points): 16 s (bands at 248 k-points) and 21 s (bands at 320 k-points) on 16 vCPUs (AMD EPYC).", "BoltzTraP2, band interpolation and Boltzmann transport, 2 runs (9 atoms, 4 bands): 2 s (111 irreducible k-points) and 3 s (248 irreducible k-points) on 4 vCPUs (AMD EPYC).", "Together these used 12 vCPU-minutes."]}}